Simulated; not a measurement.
{"formula": "Ta8Mo", "space_group": "I4/mmm", "property": "plasma frequency and Fermi velocity", "method": {"name": "r²SCAN", "program": "The DFT code and BoltzTraP2 26.3.1", "known_error": "In our tests on 28 metals, its plasma frequencies missed the measured ones by 13% in the median and were mostly too high, most of all in the magnets Fe and FeSn, at 1.7 and 2.6 times the measured."}, "notes": ["BoltzTraP2 interpolated the bands from 828 irreducible k-points. The sums over the Fermi surface are at 300 K, without spin–orbit coupling. The plasma frequency is Drude's, unscreened. All electrons are taken to have one mean free path λ, which isn't calculated. Correlations that make electrons heavier are left out."], "structure": {"cell": {"a": 9.882, "c": 3.268}, "sites": [["Ta", "8h", 0.3374, 0.3374, 0], ["Ta", "8i", 0.3348, 0, 0], ["Mo", "2a", 0, 0, 0]], "relaxed_in": "r²SCAN", "starting_structure": "a calculated one from the Alexandria database"}, "values": {"plasma_frequency_eV": 6.58, "rms_fermi_velocity_1e5_m_per_s": 5.24, "resistivity_times_mean_free_path_1e-16_ohm_m2": 6.35, "lowest_plasma_frequency_eV": 5.89, "highest_plasma_frequency_eV": 7.78, "resistivity_times_mean_free_path_along_best_axis_1e-16_ohm_m2": 4.34, "resistivity_times_mean_free_path_along_worst_axis_1e-16_ohm_m2": 8.26}, "ground_state": {"method": "r²SCAN", "program": "dft", "energy_above_hull_meV_per_atom": 17, "magnetic_order": "none"}, "notes_on_the_results": {"notes": ["The plasma frequency is 5.89 eV in the ab plane and 7.78 along c, with a root mean square of 6.58. On their own k-mesh, these sums have 1.07 states per eV and atom at the Fermi level.", "The resistivity times λ is 8.26 × 10⁻¹⁶ Ω m² in the ab plane and 4.34 along c, with a harmonic mean of 6.35."]}, "run_times": {"this_property": ["r²SCAN single point with band energies (9 atoms, 375 k-points, bands at 78 k-points): 14 s on 4 vCPUs (AMD EPYC).", "r²SCAN single point with band energies, 6 runs (9 atoms, 375 k-points): from 9 s (bands at 134 k-points) to 16 s (bands at 828 k-points) on 16 vCPUs (AMD EPYC), summing to 73 s.", "BoltzTraP2, band interpolation and Boltzmann transport, 4 runs (9 atoms, 13 bands): from 8 s (78 irreducible k-points) to 15 s (828 irreducible k-points) on 4 vCPUs (AMD EPYC), summing to 40 s.", "Together these used 23 vCPU-minutes."]}}